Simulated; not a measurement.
{"formula": "Al2Se5", "space_group": "C2/m", "property": "Seebeck coefficient against doping and temperature", "of": {"carriers": "holes"}, "method": {"name": "Boltzmann equation at a constant relaxation time, on r²SCAN's bands with spin–orbit coupling and without rVV10", "program": "The DFT code and BoltzTraP2 26.3.1", "known_error": "In our only tests with gaps over 1 eV in r²SCAN, on three oxides and TiCoSb, whose gaps reach 2.2 eV, it fell short of all 14 measured coefficients, typically by a third."}, "notes": ["BoltzTraP2 interpolated the bands from 346 k-points that symmetry leaves distinct, and misses further points near the edges by about 2 meV.", "Each mass is that of one parabolic band with as many holes and the same conductivity or Seebeck coefficient.", "The values without an axis are for grains of all orientations side by side. In so low a symmetry the axes are the conductivity's principal ones, which are found anew at each doping and temperature.", "While one sign of carrier conducts, the coefficient depends on how the relaxation time changes with energy, and not on its length. The second set of values has scattering in proportion to the density of states, which in doped crystals missed measurements by more, nearly always falling short, and sometimes had the wrong sign.", "Doping only moves the Fermi level in the static crystal's bands, which is crude at 10²¹ per cm³. Phonon drag and polarons are left out, and whether the crystal can be so doped or so heated isn't calculated.", "The remaining notes are on the crystal's structure and ground state.", "The gap in r²SCAN+rVV10 is typically 20 to 30% too narrow, by our tests."], "values": {"net_doping_per_cm3": [1e+18, 1e+19, 1e+20, 1e+21], "seebeck_coefficient_microvolt_per_K": {"300 K": [492, 297, 132, 56], "600 K": [617, 420, 238, 101], "900 K": [694, 497, 305, 141]}, "seebeck_coefficient_with_scattering_by_density_of_states_microvolt_per_K": {"300 K": [433, 240, 74, -7], "600 K": [525, 328, 141, 15], "900 K": [590, 393, 201, 51]}, "seebeck_coefficient_by_axis_microvolt_per_K": {"best conducting": {"300 K": [494, 299, 135, 58], "600 K": [626, 430, 248, 110], "900 K": [709, 512, 320, 159]}, "second": {"300 K": [488, 293, 125, 46], "600 K": [598, 401, 216, 76], "900 K": [662, 464, 271, 101]}, "third": {"300 K": [496, 301, 134, 68], "600 K": [625, 428, 245, 107], "900 K": [697, 499, 307, 134]}}, "conductivity_over_relaxation_time_1e18_per_ohm_m_s": {"300 K": [0.032, 0.31, 3.0, 23], "600 K": [0.027, 0.27, 2.6, 20], "900 K": [0.022, 0.22, 2.1, 17]}, "conductivity_over_relaxation_time_by_axis_1e18_per_ohm_m_s": {"best conducting": {"300 K": [0.048, 0.48, 4.6, 41], "600 K": [0.044, 0.44, 4.2, 35], "900 K": [0.038, 0.37, 3.7, 31]}, "second": {"300 K": [0.032, 0.32, 3.0, 18], "600 K": [0.026, 0.26, 2.4, 15], "900 K": [0.019, 0.19, 1.8, 12]}, "third": {"300 K": [0.014, 0.14, 1.3, 11], "600 K": [0.013, 0.12, 1.2, 9.7], "900 K": [0.01, 0.1, 1.0, 8.2]}}, "undoped_seebeck_coefficient_microvolt_per_K": {"900 K": -421}, "undoped_seebeck_coefficient_with_scattering_by_density_of_states_microvolt_per_K": {"900 K": -530}, "undoped_seebeck_coefficient_by_axis_microvolt_per_K": {"best conducting": {"900 K": -577}, "second": {"900 K": -100}, "third": {"900 K": 343}}, "undoped_conductivity_over_relaxation_time_1e18_per_ohm_m_s": {"900 K": 0.00073}, "undoped_conductivity_over_relaxation_time_by_axis_1e18_per_ohm_m_s": {"best conducting": {"900 K": 0.0016}, "second": {"900 K": 0.00036}, "third": {"900 K": 0.00018}}, "undoped_carriers_of_each_sign_per_cm3": {"900 K": 9500000000000000.0}, "fermi_level_below_the_valence_band_top_eV": {"300 K": [-0.08, -0.02, 0.07, 0.23], "600 K": [-0.23, -0.11, 0.02, 0.21], "900 K": [-0.42, -0.24, -0.05, 0.17]}, "conductivity_mass_in_electron_masses": {"300 K": [0.89, 0.9, 0.94, 1.2], "600 K": [1.0, 1.0, 1.1, 1.4], "900 K": [1.3, 1.3, 1.3, 1.7]}, "seebeck_mass_in_electron_masses": {"300 K": [0.99, 1.0, 1.1, 1.9], "600 K": [1.3, 1.3, 1.4, 1.8], "900 K": [1.6, 1.6, 1.6, 1.9]}, "highest_power_factor_over_relaxation_time_1e10_W_per_m_K2_s": {"300 K": 9.6, "600 K": 22, "900 K": 34}, "doping_at_that_power_factor_per_cm3": {"300 K": 6e+20, "600 K": 6e+20, "900 K": 8e+20}, "seebeck_coefficient_at_that_power_factor_microvolt_per_K": {"300 K": 80, "600 K": 132, "900 K": 153}, "with_a_coefficient_of_at_least_100_microvolt_per_K": {"highest_power_factor_over_relaxation_time_1e10_W_per_m_K2_s": {"300 K": 6.9}, "doping_at_that_power_factor_per_cm3": {"300 K": 2e+20}, "seebeck_coefficient_at_that_power_factor_microvolt_per_K": {"300 K": 100}}, "gap_of_these_bands_eV": 1.52}, "structure": {"cell": {"a": 12.763, "b": 3.777, "c": 9.018, "beta": 126.53}, "sites": [["Al", "4i", 0.3734, 0, 0.6049], ["Se", "2a", 0, 0, 0], ["Se", "4i", 0.1794, 0, 0.5996], ["Se", "4i", 0.4168, 0, 0.1169]], "relaxed_in": "r²SCAN+rVV10", "starting_structure": "a calculated one from the Alexandria database"}, "ground_state": {"method": "r²SCAN+rVV10", "program": "dft", "energy_above_hull_meV_per_atom": 36, "magnetic_order": "none"}, "notes_on_the_results": {"notes": ["The bands have a gap of 1.52 eV, against a gap of 1.55 eV without spin–orbit coupling.", "Within 0.3 eV of their top, the valence bands have maxima at the zone-boundary point k = (0, 0, 0.5) (one valley) and at a point near k = (0.01, 0.19, 0) (2 valleys, 0.16 eV lower). Here k is in the reciprocal axes of the conventional cell. Valleys with a barrier of under 15 meV between them count as one.", "The undoped values hang on the gap, and the coefficient above all on the assumption that electrons and holes have the same relaxation time. At 900 K they hold only for a perfect crystal, since a real one's defects can outnumber so few carriers. At 300 and 600 K the gap is too wide for the sums to give them.", "The highest power factor is sought among the dopings of 10¹⁷ to 10²¹ per cm³ that give the coefficient the carriers' own sign, and leave the Fermi level within 0.5 eV of the gap. At 300 K its coefficient is under 100 μV/K in size, so the carriers' own conduction of heat would leave a poor thermoelectric."]}, "run_times": {"this_property": ["r²SCAN single point, 2 runs (7 atoms): 6 s (60 k-points) and 9 s (240 k-points) on 4 vCPUs (AMD EPYC).", "r²SCAN single point with band energies, 5 runs (7 atoms, 60 k-points): from 6 s (bands at 10 k-points) to 13 s (bands at 116 k-points) on 4 vCPUs (AMD EPYC), summing to 40 s.", "r²SCAN+SOC single point with band energies, 3 runs (7 atoms, 60 k-points): from 16 s (bands at 69 k-points) to 29 s (bands at 154 k-points) on 16 vCPUs (Intel Xeon), summing to 69 s.", "BoltzTraP2, band interpolation and Boltzmann transport (7 atoms, 6 bands, 346 irreducible k-points): 6 s on 4 vCPUs (Intel Xeon).", "BoltzTraP2, band interpolation and search for valleys (7 atoms, 6 bands, 346 irreducible k-points): 4 s on 4 vCPUs (Intel Xeon).", "Together these used 23 vCPU-minutes."]}}